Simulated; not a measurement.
{"formula": "La2Mg3Rh2", "space_group": "C2/m", "property": "orbital make-up of the electronic states", "method": {"name": "r²SCAN, with Löwdin's projections of the states", "program": "our DFT code", "known_error": "In our tests on 61 crystals, our DFT code and VASP agreed within 0.05 eV on a centre and 1 point on a share nine times in ten, but another choice of orbitals often changes a share by 10 to 60% of itself, and typically moves a centre by 0.1 eV, or by 0.3 for an early metal's d and 0.7 for a metal's p."}, "notes": ["Our DFT code projects the states on free atoms' orbitals, made orthogonal by Löwdin's method, and our own script averages over energy, so counts and shares are approximate.", "A shell's centre is the mean energy of the middle 80% of its filled states, over all its element's atoms, and its marks are the means around their 10% and 90% points. Its count includes its share of the bonds, so a formally empty shell has one too.", "Energies are from the Fermi level, and states are counted down to −12 eV, or −17 for La 5d. A shell may have gaps between its marks, so its centre is a mean and needn't be a level. Weight in a distant band can pull a mark far out, and the centre too.", "Densities of states are of both spins, and are converged to about 5%, except beside narrow peaks and in dips. Those at the Fermi level are averaged over about 0.1 eV, so beside a steep edge they take in its tail.", "The rest of the states lies in shells that aren't named, such as most elements' outer s, or in no orbital, as between the atoms. Most metals' empty p shells aren't projected on, so their neighbours' counts and shares take in part of that weight.", "The d shell of La is wide enough to take in part of the neighbours' states, so its weight in the filled states and at the Fermi level can be too high.", "The f shell of La is empty in the free atom, so its count is mixed in from other states, and its weight in the filled states and at the Fermi level depends much on the projection."], "structure": {"cell": {"a": 10.589, "b": 4.188, "c": 7.836, "beta": 112.48}, "sites": [["La", "4i", 0.3517, 0, 0.2162], ["Mg", "2a", 0, 0, 0], ["Mg", "4i", 0.1397, 0, 0.4345], ["Rh", "4i", 0.3505, 0, 0.8059]], "relaxed_in": "r²SCAN", "starting_structure": "a calculated one from the Alexandria database"}, "values": {"filled_shells": {"La 5d": {"electrons_per_atom": 2.5, "centre_eV": -1.93, "lower_mark_eV": -3.8, "upper_mark_eV": -0.3}, "La 4f": {"electrons_per_atom": 0.2, "centre_eV": -1.61, "lower_mark_eV": -2.8, "upper_mark_eV": -0.3}, "Rh 4d": {"electrons_per_atom": 8.6, "centre_eV": -2.21, "lower_mark_eV": -3.1, "upper_mark_eV": -1.4}}, "states_at_the_fermi_level_per_eV_per_atom": 0.49, "mean_states_per_eV_per_atom_in_ranges_from_the_fermi_level": {"−1.5 to 0 eV": 0.54, "−0.3 to 0 eV": 0.53, "0 to 0.3 eV": 0.48, "0 to 1.5 eV": 0.68}, "shares_at_the_fermi_level_percent": {"La 5d": 45, "Rh 4d": 16, "La 4f": 4, "the rest": 35}, "states_at_the_fermi_level_per_eV_per_atom_of_its_element": {"La 5d": 0.78, "La 4f": 0.066, "Rh 4d": 0.27}}, "ground_state": {"method": "r²SCAN", "program": "our DFT code", "energy_above_hull_meV_per_atom": 25, "magnetic_order": "none"}, "notes_on_the_results": {"notes": ["Within 1.5 eV of the Fermi level the density of states, per eV and atom and averaged over about 0.1 eV, is highest (0.98) at +1.05 eV. It stays above half of that from +0.18 to +1.48 eV. Within 1.5 eV of the Fermi level it is lowest (0.46) at −1.25 eV."]}, "run_times": {"this_property": ["Our DFT code, r²SCAN single point with density of states (7 atoms, 405 k-points, 2,601-point k-mesh for the density of states): 29 s on 16 vCPUs (AMD EPYC)."]}}